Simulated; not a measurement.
{"formula": "Cs2RbMgF5", "space_group": "Immm", "property": "orbital make-up of the electronic states", "method": {"name": "r²SCAN, with Löwdin's projections of the states", "program": "our DFT code", "known_error": "In our tests on 61 crystals, our DFT code and VASP agreed within 0.05 eV on a centre and 1 point on a share nine times in ten, but another choice of orbitals often changes a share by 10 to 60% of itself, and typically moves a centre by 0.1 eV, or by 0.3 for an early metal's d and 0.7 for a metal's p."}, "notes": ["Our DFT code projects the states on free atoms' orbitals, made orthogonal by Löwdin's method, and our own script averages over energy, so counts and shares are approximate.", "A shell's centre is the mean energy of the middle 80% of its filled states, over all its element's atoms, and its marks are the means around their 10% and 90% points. Its count includes its share of the bonds, so a formally empty shell has one too.", "What a shell has below the lowest energy that is counted, as in the 2s bands of N, O and F, is left out, so its count can be short.", "Energies are from the valence-band top, and states are counted down to −12 eV, or −17 for Cs 5p and Rb 4p. A shell may have gaps between its marks, so its centre is a mean and needn't be a level. Weight in a distant band can pull a mark far out, and the centre too.", "The shares of the highest filled and the lowest empty state are means over any states that are degenerate with them. Those within 0.3 eV can differ, since a flatter band nearby can outweigh that state.", "The empty d shell of Cs isn't projected on, so the other atoms' shares take in part of that weight.", "These states are calculated without spin–orbit coupling, which would split Cs 5p and Rb 4p.", "The remaining notes are on the crystal's structure and ground state.", "The gap of a halide in r²SCAN is typically 25 to 35% too narrow, by our tests."], "caution": "Some of these results are doubtful; see the notes after them.", "structure": {"cell": {"a": 4.072, "b": 6.352, "c": 13.598}, "sites": [["Cs", "4i", 0, 0, 0.2832], ["Rb", "2b", 0, 0.5, 0.5], ["Mg", "2d", 0.5, 0, 0.5], ["F", "2c", 0.5, 0.5, 0], ["F", "8l", 0, 0.2751, 0.1048]], "relaxed_in": "r²SCAN", "starting_structure": "a calculated one from the Alexandria database"}, "values": {"filled_shells": {"Cs 5p": {"electrons_per_atom": 5.9, "centre_eV": -5.24, "lower_mark_eV": -6.0, "upper_mark_eV": -3.9}, "Rb 4p": {"electrons_per_atom": 6.0, "centre_eV": -7.33, "lower_mark_eV": -7.5, "upper_mark_eV": -7.2}, "F 2p": {"electrons_per_atom": 5.8, "centre_eV": -0.76, "lower_mark_eV": -1.9, "upper_mark_eV": -0.2}}, "shares_within_0.3_eV_of_the_valence_band_top_percent": {"F 2p": 97, "the rest": 3}, "shares_within_0.3_eV_of_the_conduction_band_bottom_percent": {"F 2p": 2, "the rest": 98}, "shares_of_the_highest_filled_state_percent": {"F 2p": 97, "the rest": 3}, "shares_of_the_lowest_empty_state_percent": {"F 2p": 1, "the rest": 99}}, "ground_state": {"method": "r²SCAN", "program": "our DFT code", "energy_above_hull_meV_per_atom": 35, "magnetic_order": "none"}, "notes_on_the_results": {"notes": ["The highest energy at which Cs 5p holds most of the states is −4.48 eV, and the next band begins 1.75 eV above that. The highest energy at which Rb 4p holds most of the states is −7.08 eV, and the next band begins 0.90 eV above that.", "The rest of the states lies in shells that aren't named, such as most elements' outer s, or in no orbital, as between the atoms. At the conduction-band bottom it is so large that the named shells are a poor description. Most metals' empty p shells aren't projected on, so their neighbours' counts and shares take in part of that weight."]}, "run_times": {"this_property": ["Our DFT code, r²SCAN single point with density of states (9 atoms, 7×7×7 k-mesh, 14×14×14 k-mesh for the density of states): 41 s on 16 vCPUs (Intel Xeon)."]}}